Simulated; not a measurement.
{"formula": "Mg2InNbO6", "space_group": "R3", "property": "refractive index and optical absorption", "method": {"name": "r²SCAN by independent particles, moved to HSE06's gap, without excitons, local fields, phonons or spin–orbit coupling", "program": "dft", "known_error": "In our tests on 54 crystals with direct gaps over 1.2 eV, it missed the refractive index measured below the gap by 3% on average, while Abbe numbers were about a quarter too high, and absorption near the edge was often only half the measured."}, "notes": ["The onsets share the error of HSE06's gap. In our tests on 35 oxides of early transition metals to which it gave over 4 eV, HSE06's gap was always wider than the measured one, mostly an edge of absorption, by 1.0 eV on average.", "Coordinates of k are in the reciprocal axes of the conventional cell.", "The remaining notes are on the crystal's structure and ground state.", "In a wide-gap oxide of Ti, V, Nb, Ta, Mo or W, the gap in r²SCAN is typically 0 to 15% below the measured edge of absorption, by our tests."], "values": {"refractive_index_at_long_wavelengths": 2.0, "electronic_permittivity": 3.98, "refractive_index_at_589_nm": 2.04, "refractive_index_at_589_nm_by_polarisation": {"across c": 2.06, "along c": 2.0}, "birefringence_at_long_wavelengths": 0.051, "birefringence_at_589_nm": 0.056, "abbe_number": 31, "onset_of_direct_absorption_at_1_per_μm_eV": 5.15, "onset_above_band_gap_eV": 0.27, "onset_of_direct_absorption_at_10_per_μm_eV": 5.36, "direct_absorption_at_589_nm_per_μm": 0, "efficiency_of_an_ideal_solar_cell_0.5_μm_thick_by_direct_absorption_percent": 0.0}, "structure": {"cell": {"a": 5.243, "c": 14.12}, "sites": [["Mg", "3a", 0, 0, 0], ["Mg", "3a", 0, 0, 0.4976], ["In", "3a", 0, 0, 0.7128], ["Nb", "3a", 0, 0, 0.207], ["O", "9b", 0.01, 0.7148, 0.1064], ["O", "9b", 0.0275, 0.3426, 0.2678]], "relaxed_in": "r²SCAN", "starting_structure": "a calculated one from the Alexandria database"}, "ground_state": {"method": "r²SCAN", "program": "dft", "energy_above_hull_meV_per_atom": 26, "magnetic_order": "none"}, "notes_on_the_results": {"notes": ["Every transition is moved up by 1.08 eV, which makes the least direct gap 5.03 eV, as in HSE06. The band gap in HSE06 is 4.88 eV, and without phonons nothing is absorbed between the two.", "The transition across r²SCAN's least direct gap, at the zone-boundary point k = (0, 0.5, 1), is weak: its Kane energy 2|p|²/m is 0.05 eV, as a mean over polarisations (0.02 across c and 0.11 along c). The first transition at that point whose mean Kane energy is 1 eV or more lies 1.36 eV higher.", "The polarisations' onsets lie close together: their spread, from where one reaches 1 per μm to where all do, is 0.07 eV.", "Up to 12 eV, the mean ε₂, smoothed, has peaks of 6.1 at 6.5 eV and 4.7 at 10.1 eV."]}, "run_times": {"this_property": ["HSE06 single point with band energies (10 atoms, 4×4×4 k-mesh, bands at 3 k-points): 16 s on 16 vCPUs (AMD EPYC).", "r²SCAN single point with independent-particle optics, 2 runs (10 atoms, 162 k-points): 14 s (1 k-point for the optics, 22 empty bands) and 11 min (32 empty bands) on 4 vCPUs (AMD EPYC).", "Together these used 49 vCPU-minutes."]}}